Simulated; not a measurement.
{"property": "migration barrier, by several methods", "host": "HfO2", "host_structure": "monoclinic", "defect": "interstitial Ag", "charge": 2, "unpaired_electrons": 1, "definition": "The highest point of the lowest path that was found on which the guest can travel without end in at least one direction, counted from the defect's lowest form (a form is a relaxed local minimum), at a fixed charge and spin. As for diffusion in equilibrium, the path needn't pass through that form, though a guest that starts there has to get out of it first. The guest may take a host atom's site while that atom stays beside it (within 3.3 Å for the lowest form, unless the path has a lower one, and about 4.7 Å on the way, or 0.3 Å more in the larger cell). It leaves out the energy to form the defect, and any trapping at others. That path is r²SCAN's, for travel within the (1 0 0) plane. A rough first look in r²SCAN tried the charges +2, +1 and 0. This one was taken as the lowest of those over part of the gap. It needn't be the stable one at a given Fermi level.", "in_every_method": "The structures are r²SCAN's, in fixed supercells on the host's r²SCAN lattice, and the other methods' values are at those. A method shares the doubts of those that it builds on. There is no zero-point, thermal or spin–orbit term, and the two functionals have no added dispersion term. The number of unpaired electrons is held. A charged cell has a uniform background, and no correction, which would nearly cancel in a barrier.", "check_against_measurements": "The only measured barriers of interstitials in oxides were of H, Li and He in TiO₂, SnO₂ and In₂O₃. The methods agreed far better with each other than with those. The search can miss a lower form or path, which no later method would mend, and a measured barrier can include trapping or be along a harder direction.", "methods": [{"method": "r²SCAN", "program": "dft", "how": "Plane-wave PAW DFT, on the host's r²SCAN lattice, with the supercell fixed and all atoms free. Forms were relaxed from many starts and joined by climbing-image elastic bands, in r²SCAN at 420 eV, in 96 sites with one mean-value k-point. The search then went on from its low forms and hops in 240 sites with the Γ point. In all it took 143 relaxations and 88 bands in r²SCAN. r²SCAN's barrier is from single points on the deciding structures, at 520 eV with one mean-value k-point. Those runs were made earlier, and aren't among the times below.", "known_error": "It missed 5 measured barriers in oxides by 0.42 eV on average (at worst 1.16 too low).", "barrier_eV": 2.83}, {"method": "HSE06", "program": "dft", "how": "r²SCAN's value, plus the change from r²SCAN to HSE06 in self-consistent single points, in 96 sites at 520 eV with one mean-value k-point.", "known_error": "It missed 5 measured barriers in oxides by 0.44 eV on average (at worst 1.17 too low).", "barrier_eV": 2.85}, {"method": "RPA+ on r²SCAN's orbitals", "program": "dft", "how": "r²SCAN's value, plus the change from r²SCAN to exact exchange with random-phase correlation and a local short-range correction, evaluated once on r²SCAN's orbitals. That is for the whole cell of 96 sites at 500 eV, without the cores' correlation, at the one k-point (½, ½, 0).", "known_error": "It missed 5 measured barriers in oxides by 0.47 eV on average (at worst 1.16 too low). Another k-point moved its change by up to 0.24 eV in a test with a small gap, and by 0.03 or less in four others.", "doubts": ["Some of these results are doubtful; see the notes after them."], "barrier_eV": 2.97, "each_run_with_its_scf": ["111.1 minutes on 60 vCPUs, with 57 GiB", "113.7 minutes on 60 vCPUs, with 57 GiB"], "notes_on_the_results": {"doubts": ["The program warned of lost_moment, as given below."]}}, {"method": "RPA+ on HSE06's orbitals", "program": "dft", "how": "HSE06's value, plus the change from HSE06 to exact exchange with random-phase correlation and a local short-range correction, evaluated once on HSE06's orbitals. That is for the whole cell of 96 sites at 500 eV, without the cores' correlation, at the one k-point (½, ½, 0).", "known_error": "It missed 5 measured barriers in oxides by 0.47 eV on average (at worst 1.16 too low). Other k-points moved its change by up to 0.05 eV in five hops in Si and Ge.", "doubts": ["Some of these results are doubtful; see the notes after them."], "barrier_eV": 3.0, "each_run_with_its_scf": ["57.8 minutes on 60 vCPUs, with 77 GiB", "97.2 minutes on 60 vCPUs, with 77 GiB"], "notes_on_the_results": {"doubts": ["The program warned of lost_moment, as given below."]}}, {"method": "CCSD(T) embedded in RPA+", "program": "dft", "how": "The value in RPA+ on HSE06's orbitals, plus the change when coupled cluster with singles, doubles and perturbative triples replaces it for a region around the defect, in the same cell and at the same k-point. It keeps about 8 to 11 virtual natural orbitals for each occupied one, with an MP2 correction for more. The rest of the crystal stays in RPA+.", "known_error": "It missed 5 measured barriers in oxides by 0.46 eV on average (at worst 1.13 too low). A larger region or more virtual orbitals moved it by up to 0.03 eV in five simple closed-shell hops.", "why_null": "It wasn't run, since a region of whole shells, with all the nearest neighbours of the atoms that change, would have over about 33 occupied orbitals, the limit that was set for these machines' memory.", "barrier_eV": null}], "warnings_in_those_runs": {"lost_moment": "An atom or the cell lost its initial magnetic moment."}, "structures": {"about": "r²SCAN's places in the smaller cell, in Å, of the atoms near the change, at the minimum and then at the saddle, where like atoms are paired by nearness. The saddle needn't lie beside the minimum, so the arrows needn't show a single hop, and an atom's periodic image may be nearer to the guest than the place that is shown.", "unit_cell_ang": [[5.114, 0.0, 0.0], [0.0, 5.182, 0.0], [-0.871, 0.0, 5.223]], "supercell_ang": [[-1.741, 0.0, 10.446], [9.357, 0.0, 5.223], [-0.871, 10.363, 5.223]], "atoms": ["Ag 0.00 0.00 0.00 → -0.88 -0.18 -1.19", "Hf -0.79 0.21 -3.70 → 0.00 -0.02 -4.82", "O 0.99 -0.85 -3.46 → 1.00 -0.83 -3.34", "O 0.38 1.74 -4.39 → 0.41 1.87 -4.39", "O 0.06 0.95 -1.85 → 0.35 1.29 -1.72", "O -1.45 -1.27 -5.06 → -1.48 -1.34 -5.12", "O -0.05 -0.94 1.85 → 0.02 -0.88 1.87", "O 0.58 -1.79 -0.91 → 0.54 -1.73 -0.87", "O -0.57 1.79 0.91 → -0.52 1.75 0.92", "O 1.37 -1.73 -6.05 → 1.19 -1.50 -5.84", "O -2.33 1.35 -2.67 → -2.36 1.37 -2.54", "O -1.85 -1.31 -2.44 → -2.11 -1.55 -2.40", "O 0.76 0.86 -6.98 → 0.70 0.77 -6.76", "O -1.94 1.24 -5.28 → -1.81 1.21 -5.38", "O -2.33 -1.25 0.17 → -2.29 -1.26 0.18", "Hf -1.93 0.22 1.73 → -1.74 0.22 1.61", "Hf 1.94 -0.21 -1.72 → 1.89 -0.15 -1.53", "O 2.34 1.26 -0.16 → 2.40 1.30 -0.08", "O -2.82 1.26 -0.05 → -2.83 1.24 -0.05", "Hf -1.28 2.47 -1.08 → -1.26 2.50 -1.05", "Hf -3.46 -0.21 -1.50 → -3.57 -0.20 -1.55", "Hf -1.25 -2.84 -1.09 → -1.29 -2.96 -1.11", "Hf 1.29 -2.46 1.09 → 1.23 -2.37 1.09", "Hf -0.38 2.41 -6.26 → -0.38 2.55 -6.34", "O 2.83 -1.26 0.06 → 2.81 -1.23 0.10", "Hf -0.36 -2.82 -6.28 → -0.42 -2.87 -6.33", "Hf -2.65 -0.22 -6.66 → -2.65 -0.21 -6.74", "Hf 2.54 -0.20 -6.74 → 2.63 -0.20 -6.78"]}, "run_times": ["r²SCAN single point, in the DFT code, 2 runs (97 atoms): 28 to 30 s each on 16 vCPUs (AMD EPYC).", "HSE06 single point, in the DFT code, 2 runs (97 atoms): 177 to 218 s each on 16 vCPUs (AMD EPYC).", "RPA+ single point on r²SCAN's orbitals, in the DFT code, 2 runs (97 atoms): 6,668 to 6,824 s each on 60 vCPUs (Intel Xeon).", "RPA+ single point on HSE06's orbitals, in the DFT code, 2 runs (97 atoms): 3,466 to 5,831 s each on 60 vCPUs (AMD EPYC, Intel Xeon)."]}